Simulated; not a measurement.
{"formula": "Ti6ZnBi", "space_group": "Pm-3", "property": "surface energy and work function", "of": {"face": "(1 0 0)", "terminations": ["Ti, with Ti2Zn at 1.25 Å beneath it as cut", "Ti2Bi, with Ti at 1.35 Å beneath it as cut"]}, "method": {"name": "r²SCAN on a slab", "program": "dft", "known_error": "In our r²SCAN tests on four faces of Fe and Ni, work functions were 0.25 to 1.0 eV too low, and Fe's mean surface energy matched measurement; other magnets' are untested."}, "notes": ["The surface stress is rough: in our test on one face of a metal, it went from 0.8 to 1.9 N/m with the mesh and the thickness.", "The moments are sizes, for each element's outermost atoms, however deep those lie. Each is within a sphere whose radius is about 0.4 of its atom's shortest bond, so a change in that bond at the face changes the value by that alone.", "The slab's two sides differ, so its energy and stress are their means, and any pair of numbers is in the order of the terminations.", "The slab is bare and stoichiometric. A learned potential (PET-OMat) chose its cut and starting positions, from which r²SCAN relaxed it, with its middle held. A reconstruction may have been missed, and no other thickness was tried.", "The values leave out spin–orbit coupling.", "The remaining notes are on the crystal's structure and ground state.", "r²SCAN can give a metal moments that are too large, or that the real one lacks, and can choose the wrong order."], "caution": "Some of these results are doubtful; see the notes after them.", "values": {"mean_surface_energy_J_per_m2": 1.53, "work_function_eV": [3.47, 3.78], "mean_tensile_surface_stress_averaged_over_directions_N_per_m": 1.5, "outer_atoms_move_out_from_slab_middle_A": [{"Ti": -0.08}, {"Ti": -0.32, "Bi": 0.33}], "moment_within_spheres_of_topmost_atoms_μB": [{"Ti": 1.09}, {"Ti": 0.55}], "their_moment_within_spheres_in_the_crystal_μB": [{"Ti": 0.52}, {"Ti": 0.52}]}, "structure": {"cell": {"a": 5.194}, "sites": [["Ti", "6f", 0.2401, 0, 0.5], ["Zn", "1a", 0, 0, 0], ["Bi", "1b", 0.5, 0.5, 0.5]], "relaxed_in": "r²SCAN", "starting_structure": "a calculated one from the Open Quantum Materials Database", "slab": {"atoms": 32, "thickness_A": 10.4, "surface_cell": {"a": 7.34, "b": 7.35, "gamma": 90.0}}}, "ground_state": {"method": "r²SCAN", "program": "dft", "energy_above_hull_meV_per_atom": 41, "magnetic_order": "antiferromagnetic", "kind_of_order_is_decided_in_this_method": false}, "notes_on_the_results": {"notes": ["Those differ slightly, which adds to the error of any difference between the runs, and can by itself fail a check.", "The slab was started in the crystal's magnetic order, and no other was tried, but the spins of some Ti atoms near a face turned over.", "The cut breaks 33.4 Ti–Ti (2.70 to 3.21 Å), 14.8 Ti–Bi (2.91 to 2.95 Å) and 7.4 Ti–Zn (2.87 to 2.90 Å) bonds per nm², for the two new faces together.", "The remaining notes are on the crystal's structure and ground state.", "The magnetic order is undecided, since the lowest states are too close to rank with confidence.", "In its magnetic order, a distortion strains the crystal by up to 0.2% and shifts atoms by up to 0.03 Å, which is averaged out in the structure that is given."]}, "run_times": {"this_property": ["The learned potential PET-OMat, first guess at the structure, which DFT may not use (16 atoms): 10 s on 4 vCPUs (AMD EPYC).", "The learned potential PET-OMat, screening and relaxations of candidate slabs, 3 runs (at most 96 atoms): from 42 s (1 face) to 2.3 min (7 faces) on 16 vCPUs (AMD EPYC), summing to 4.9 min.", "r²SCAN relaxation in a fixed cell, 5 runs (spin-polarised, cell with vacuum): from 3.0 min (32 atoms, 25 k-points, 5 steps) to 21 min (64 atoms, 15 k-points, 5 steps) on 16 vCPUs (Intel Xeon), summing to 50 min.", "r²SCAN single point, 10 runs (spin-polarised): from 2.8 min (16 atoms, 832 k-points) to 35 min (64 atoms, 40 k-points, cell with vacuum) on 16 vCPUs, summing to 84 min.", "r²SCAN relaxation in a fixed cell, with its SCF unconverged (48 atoms, 20 k-points, spin-polarised, cell with vacuum): 69 min on 16 vCPUs (Intel Xeon).", "r²SCAN relaxation in a fixed cell, unfinished (48 atoms, 20 k-points, spin-polarised, cell with vacuum): 10 h on 32 vCPUs (Intel Xeon).", "r²SCAN relaxation in a fixed cell (48 atoms, 20 k-points, spin-polarised, cell with vacuum, 6 steps): 58 min on 16 vCPUs (Intel Xeon).", "Together these used 391 vCPU-hours.", "These runs were for 7 cuts of its faces together."]}}